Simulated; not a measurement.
{"formula": "Zn4P6N12S", "space_group": "I-43m", "property": "relaxed structure and formation energy", "method": {"name": "r²SCAN", "program": "dft", "known_error": "On compounds other than oxides and halides in our tests, it missed measured formation enthalpies by 0.06 eV per atom and volumes by 1.6% on average. Its competing phases and elements may have used any of our builds. Put on one zero, their energies agreed within 0.13 meV per atom in nine of ten, but about one magnetic run in fifty ended in another state."}, "notes": ["A learned potential took the relaxation's first steps, and DFT finished it. No distortion of lower symmetry was looked for, except any that an order of spins or orbitals brings, so the crystal may be unstable against one.", "The hull is built from a list of measured and predicted phases of these elements, in the same method. Most of those were relaxed by a learned potential and then loosely by DFT, which in a few left the potential's cell as it was.", "Our list of phases has no other structure of this formula, so none was compared.", "The gap in r²SCAN is typically 20 to 30% too narrow, by our tests."], "values": {"formation_energy_eV_per_atom": -0.688, "energy_above_hull_meV_per_atom": 0, "cohesive_energy_eV_per_atom": 4.45, "band_gap_eV": 4.79, "gap_is_direct": false, "least_direct_gap_eV": 4.94, "density_g_per_cm3": 3.93, "volume_Å3_per_atom": 11.88, "magnetic_order": "none", "dimensions_of_bonding": 3, "is_polar": false, "nearest_neighbours_Å": {"P–N": 1.63, "Zn–N": 2.02, "Zn–S": 2.35}, "neighbours": {"Zn": "3 N at 2.02 Å and 1 S at 2.35 Å [ZnN₃S tetrahedron, angles 101 to 117°]", "P": "4 N at 1.63 Å", "N": "2 P at 1.63 Å (125° apart) and 1 Zn at 2.02 Å", "S": "4 Zn at 2.35 Å"}, "shortest_distances_of_other_pairs_Å": {"Zn–Zn": 3.83}, "lowest_mixture_of_other_formulas": [{"formula": "ZnP2N4", "space_group": "R-3", "share_of_atoms": 0.913, "formation_energy_eV_per_atom": -0.569, "structure_is_by_analogy": true}, {"formula": "ZnS", "space_group": "F-43m", "share_of_atoms": 0.087, "formation_energy_eV_per_atom": -0.982, "structure_is_from": "the Materials Project"}], "energy_above_that_mixture_meV_per_atom": -82}, "measured": ["Measured: density 3.86 g/cm³ (cubic, X-ray density from lattice parameter)."], "structure": {"cell": {"a": 8.176}, "sites": [["Zn", "8c", 0.1658, 0.1658, 0.1658], ["P", "12d", 0.25, 0.5, 0], ["N", "24g", 0.1401, 0.1401, 0.41], ["S", "2a", 0, 0, 0]], "relaxed_in": "r²SCAN", "before_relaxation": {"source": "a calculated one from the Materials Project", "space_group": "I-43m", "cell": {"a": 8.247}, "sites": [["Zn", "8c", 0.166, 0.166, 0.166], ["P", "12d", 0.25, 0.5, 0], ["N", "24g", 0.1405, 0.1405, 0.411], ["S", "2a", 0, 0, 0]]}}, "notes_on_the_results": {"notes": ["Through its 3 N and 1 S, Zn shares corners with 3 Zn (Zn–S–Zn 109°) and 6 P. Through its 4 N, P shares corners with 4 Zn and 4 P (P–N–P 125°).", "The formation energy is relative to hcp Zn, black P (measured enthalpies usually start from red P or else from white P, which lies higher), N₂ molecules and orthorhombic S₈.", "The relaxed crystal is itself among the listed phases, one from the Materials Project, and the Materials Project or the COD lists a sample in its space group.", "No moments survive from a start with parallel spins.", "The band gap is indirect, from N to Γ. The least direct gap lies at Γ."]}, "run_times": {"relaxation_and_ground_state": ["r²SCAN single point, 2 runs (23 atoms): 17 s (32 k-points, spin-polarised) and 29 s (6×6×6 k-mesh) on 4 vCPUs (AMD EPYC).", "r²SCAN relaxation (23 atoms, 32 k-points, 5 steps): 18 s on 4 vCPUs (AMD EPYC).", "r²SCAN single point with band energies, 2 runs (23 atoms, 32 k-points): 15 s (bands at 19 k-points) and 22 s (bands at 7 k-points) on 4 vCPUs (AMD EPYC).", "Together these used 6.7 vCPU-minutes."]}}